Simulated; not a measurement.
{"formula": "TiCo3Al2", "space_group": "Cmmm", "property": "Bader charges", "method": {"name": "r²SCAN, with Bader's analysis of the density", "program": "our DFT code", "known_error": "In our tests on over 100 crystals, our DFT code's and VASP's mean charges of an element differed by 0.01 e in the median, and by about 0.3 e at most, in perchlorates, where our DFT code's match a calculation with all the electrons."}, "notes": ["Sites are numbered by element in the order of the structure's list, and are given only where an element's atoms differ by 0.05 e or more.", "A Bader charge is not an oxidation state: in a salt it's usually smaller, and in an alloy it also counts how the atoms share the space.", "Our own script averages the atoms' charges, and gives any maximum of the density on a bond between two like atoms of a non-metal or metalloid to those atoms.", "Electrons between the atoms, as in an electride, count as an atom's unless the density has a maximum there.", "The remaining notes are on the crystal's structure and ground state.", "r²SCAN puts the magnetic metals Cr, Fe and Co too low in energy beside many of their compounds, so one that has been made can seem unstable, most of all where that element is among its competing phases.", "r²SCAN can give a metal moments that are too large, or that the real one lacks, and can choose the wrong order."], "structure": {"cell": {"a": 4.127, "b": 12.394, "c": 5.651}, "sites": [["Ti", "4i", 0, 0.1622, 0], ["Co", "4k", 0, 0, 0.2543], ["Co", "8n", 0, 0.3325, 0.2497], ["Al", "2b", 0.5, 0, 0], ["Al", "2c", 0.5, 0, 0.5], ["Al", "4j", 0, 0.1674, 0.5]], "relaxed_in": "r²SCAN", "starting_structure": "a calculated one from the Alexandria database"}, "values": {"mean_charges_e": {"Ti": 1.37, "Co": -1.67, "Al": 1.82}, "charges_of_unlike_sites_e": {"Co1": -1.79, "Co2": -1.62}, "mean_basin_volumes_Å3": {"Ti": 9.0, "Co": 17.1, "Al": 5.9}}, "ground_state": {"method": "r²SCAN", "program": "our DFT code", "energy_above_hull_meV_per_atom": 45, "magnetic_order": "antiferromagnetic"}, "run_times": {"this_property": ["Our DFT code, r²SCAN single point with Bader charges (12 atoms, 576 k-points, spin-polarised): 71 s on 16 vCPUs (Intel Xeon)."]}}